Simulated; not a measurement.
{"what": "Modifying a surface, as before an etch: added HF, on Ge(100)-(2×1), with one H on each dimer atom", "coverage": "4 HF molecules in the cell, which is 3.1 per nm², or 1/2 for each (1×1) cell of the unreconstructed face", "series": "The coverage changes, through 1, 2, 3, 4 and 6 in the cell.", "method": "Plane-wave PAW DFT in our DFT code, with a smooth cutoff centred on 570 eV, a Γ-centred 3×3 mesh, a dipole correction, and Gaussian smearing of 0.02 eV, extrapolated to zero. Slabs and gases were relaxed in r²SCAN+rVV10. RPBE, rev-vdW-DF2 and HSE06 are single points on the r²SCAN+rVV10 structures and lattice, and of those only rev-vdW-DF2 has dispersion. The cell keeps the untreated lattice, so a modified layer can be strained. Energies have no zero-point, thermal or spin–orbit terms, and none is a barrier. Each slab's energy had a search for lower electronic states, spin-polarised ones included (a lighter one in HSE06). Each gas is the lowest of a few shapes, in each functional's own lowest spin, which needn't be the measured ground state.", "starting_surface": "Ge₅₆H₂₄, over 128.0 Å². The slab was cut from the bulk crystal, with 7 atomic layers and an H-capped back. The lowest 2 layers and their H are held.", "search": "Basin hopping with short anneals, on the learned potentials PET-MAD-XS and PET-MAD-S (1.6), which have no spin, tried 10,746 structures, with the added atoms on the surface, in its bonds and beneath it. From the lowest, 400 more were tried on another learned potential. In at least one round the lowest there didn't count, as part of its layer had come off or stood too high. The lowest structures on like materials, at a lower coverage (repeated at other sites), at a neighbouring coverage (after a further search), with other added elements and at a lower coverage (with whole molecules added) were also tried here, first on a learned potential. The structure shown was missed by this coverage's own search, and found by a further search from a neighbouring coverage's lowest. The surface's own atoms could move, but none was added or lost. A structure didn't count if a molecule had come off (but for a hydride that hydrogen bonds hold), if two like added atoms had bonded, if one lay among the held atoms, or if it stood over 6 Å above the starting top. DFT calculated 24 of them and relaxed 24, with PET-MAD-S choosing the optimiser's steps. The lowest in this cell needn't be the real surface's form, nor one that it can reach.", "known_errors": "This kind's check against measurements passed for structures, and missed for energies and levels. In r²SCAN+rVV10, 25 bond lengths of adatoms on metals, Si and Ge were off by a mean 1.3% (0.03 Å), and the commonest site was right in all 30 layers, though for I on Ni(100) the lowest structure was a rebuilt one, and not the measured overlayer. It overbound H, O, Cl and I on metals by a mean 12% of the bond to the free atom (0.41 eV in 14 cases, against a mark of 8%), and by 28% in the four with a halogen. On those 14, rev-vdW-DF2 erred by 12% and RPBE by 5%. They take the lowest calculated coverage, which can be below the measured one. In r²SCAN+rVV10, eight changes of a work function, ionisation energy or electron affinity were off by a mean 38% (0.51 eV, against a mark of 25%), and 11 of 12 measured signs were right. The largest error was 87% (2.6 eV), for O on diamond, where the search found a rebuilt layer that the real surface needn't have. No binding energy was checked on a semiconductor. Against nine measured enthalpies of reactions among main-group gases, the bare electronic energies were off by a mean 2% (0.16 eV) in r²SCAN+rVV10, 8% in RPBE, 5% in rev-vdW-DF2 and 2% in HSE06. Against four of tungsten's fluorides, which also lack spin–orbit coupling, r²SCAN+rVV10 overbound by a mean 7% (0.9 eV). Removal energies haven't been checked against measurements, and aren't etch rates. They can jump by several eV between coverages, with how well the hole heals. Of about 1,600 whose remaining atoms another calculation also reached, a fifth were over 10% lower with the rest in its lowest known form. RPBE's removal energies can be far below the others'. In one test each on Si, TiN and HfO₂, relaxing the slabs in RPBE at its own volume raised them by 1, 5 and 19% (up to 0.65 eV), which closed under a fifth of that difference. A second search, twice as hard and from another seed, ended over 0.05 eV a cell above or below the first in 3 of 78 plain overlayers, and in 33 of 76 rebuilt layers. Those 33 differed by a median 3% of the mean reaction energy (0.04 eV), and four by over 10%. On the same structures and one k-point, VASP differed from our DFT code by a mean 0.7% in both 173 reaction energies (0.01 eV) and 100 removal energies (0.03 eV). Lower structures can still have been missed. A rebuilt layer's shift of levels depends on the structure that its search ended in, which all the methods share. In 76 such layers a second search moved it by a mean 22% (0.24 eV) in r²SCAN+rVV10, and by up to 2 eV, with a change of sign. It moved 78 plain overlayers' shifts by a mean 4%, and seven of those by 0.05 to 0.5 eV.", "lowest_structure_in_r²SCAN+rVV10": "Back bonds broken in the cell: 2. Added atoms that lie beneath a neighbour, other than H on N, O or a halogen: 0. Still whole: 2 of the 4 HF.", "reaction_energies_eV (negative is downhill)": [{"reaction": "HF(g) → HF(surface, split or whole)", "mean_from_the_starting_surface": {"r²SCAN+rVV10": -0.5, "RPBE": -0.16, "rev-vdW-DF2": -0.42, "HSE06": -0.29}, "methods_on_its_sign": "they agree", "mean_from_3_to_4_in_the_cell": {"r²SCAN+rVV10": -0.45, "RPBE": -0.33, "rev-vdW-DF2": -0.46, "HSE06": -0.37}}], "taking_off_an_atom": {"about": "The energy to take one atom of the surface into the gas, alone or with ligands from within 5 Å. PET-MAD-S ranked up to 12 unlike atoms that have enough within that reach, mostly with only their own and the nearest others, and DFT relaxed what the easiest of those left behind. That had no further search, so each value is an upper bound on its reaction's energy in this cell. A lone atom was taken from a modified site. Bonds and moves are net changes, since a like atom can drop into the hole. Only these products were tried.", "from_the_starting_surface": [{"leaves_as": "GeH(g)", "its_unpaired_electrons_in_r²SCAN+rVV10": 1, "energy_eV": {"r²SCAN+rVV10": 5.78, "RPBE": 4.53, "rev-vdW-DF2": 5.07, "HSE06": 5.62}, "methods_on_the_sign": "they agree", "bonds_cut": {"Ge–Ge": 3}, "its_ligands": "It had 1 of its 1 ligand already.", "atoms_tried": 3, "largest_move_of_the_rest_Å": 1.47, "with_the_rest_in_its_lowest_known_form": {"about": "Another calculation reached a lower structure of the remaining atoms, by taking GeI off the surface with H replaced by I (1 in the cell). Getting there from this one may take several hops, which weren't calculated.", "energy_eV": {"r²SCAN+rVV10": 5.58, "RPBE": 4.3, "rev-vdW-DF2": 4.84, "HSE06": 5.41}}}], "gave_no_value": ["GeF₂"]}, "the_modified_layer": {"about": "All in r²SCAN+rVV10, as means over each group. For the surface's own atoms, two numbers are the values before and after the modification. Bonds are judged by distance. A back bond joins two of the starting surface's atoms, other than H and terminal groups, and counts as broken once it's 25% longer or another atom has gone into it. ICOHP (more negative for a stronger covalent bond, and not a bond energy) and the bond order ICOBI come from our DFT code's own, still provisional projection, and compare only between bonds of the same elements. Bader's charges are left out where their basins are in doubt. Löwdin's depend on the projection, and show only trends. The starting surface already has atoms like the added ones, so which count as added, here and in the structure, goes only by matching their places, and differs from the net change. That also counts any contact that has only slipped across our limit for a bond, with hardly a move.", "added_atoms": [{"atoms": "2 F, bonded to 1 Ge", "height_over_those_Å": 1.12, "Bader_charge_e": -0.75, "Löwdin_charge_e": -0.47, "F–Ge": {"length_Å": 1.778, "ICOHP_eV": -6.39, "ICOBI": 0.61}}, {"atoms": "2 F, bonded to 1 H", "height_over_those_Å": 0.15, "Bader_charge_e": -0.78, "Löwdin_charge_e": -0.47, "F–H": {"length_Å": 0.949, "ICOHP_eV": -9.11, "ICOBI": 0.64}}, {"atoms": "3 H, bonded to 1 Ge", "height_over_those_Å": 0.61, "Bader_charge_e": -0.3, "Löwdin_charge_e": -0.02, "H–Ge": {"length_Å": 1.533, "ICOHP_eV": -5.97, "ICOBI": 0.94}}, {"atoms": "1 H, bonded to 1 F", "height_over_those_Å": 0.14, "Bader_charge_e": 0.75, "Löwdin_charge_e": 0.49, "H–F": {"length_Å": 0.942, "ICOHP_eV": -9.22, "ICOBI": 0.66}}], "net_change_in_the_count_of_H_atoms, by_their_bonds_to_atoms_other_than_H": {"H on F": 2, "H on Ge": 2}, "lowest_and_highest_added_atom_over_the_starting_top_Å": [-0.87, 1.29], "mean_distance_to_the_nearest_like_added_atom_Å": {"H": 3.61, "F": 2.54}, "the_surface's_atoms": [{"atoms": "1 Ge, bonded to 2 F of the added atoms", "rise_Å": -0.07, "Bader_charge_e": [0.31, 1.15], "change_of_Löwdin_charge_e": 0.89, "back_bonds_an_atom": {"before": 3.0, "kept": 2.0, "broken": 1.0}, "kept_back_bonds": {"to": "Ge", "length_Å": [2.447, 2.44], "ICOHP_eV": [-5.22, -5.49], "ICOBI": [0.906, 0.859]}}, {"atoms": "3 Ge, bonded to 1 H of the added atoms", "rise_Å": 0.15, "Bader_charge_e": [0.31, 0.67], "change_of_Löwdin_charge_e": 0.1, "back_bonds_an_atom": {"before": 3.0, "kept": 2.0, "broken": 1.0}, "kept_back_bonds": {"to": "Ge", "length_Å": [2.447, 2.434], "ICOHP_eV": [-5.22, -5.31], "ICOBI": [0.906, 0.915]}}], "broken_back_bonds_in_the_cell": 2, "held_by_hydrogen_bonds_alone": {"HF": 2}}, "levels_eV": {"about": "The edges are the highest filled and lowest empty levels on the mesh, from the vacuum over the top face. The whole slab's are often states of its untreated back, so the upper half's take only levels with a third or more of their weight above about the starting slab's middle, and can jump by 1 eV or more as a level crosses that share. They are a thin slab's, which may be surface states, and aren't the bulk's ionisation energy or electron affinity.", "edges": {"r²SCAN+rVV10": {"before": {"whole_slab": [-4.92, -3.54], "upper_half": [-4.92, -3.54]}, "after": {"whole_slab": [-5.5, -3.95], "upper_half": [-5.5, -3.95]}}, "HSE06": {"before": {"whole_slab": [-5.09, -3.35], "upper_half": [-5.09, -3.35]}, "after": {"whole_slab": [-5.69, -3.79], "upper_half": [-5.69, -3.79]}}}, "rise_of_the_vacuum_level_over_the_held_atoms'_potential": {"r²SCAN+rVV10": 0.61, "RPBE": 0.57, "rev-vdW-DF2": 0.58, "HSE06": 0.63}}, "other_structures": {"others_that_r²SCAN+rVV10_relaxed_to_within_0.01_to_0.2_eV_a_cell": 1, "some_with_other_sites_or_bonds (which needn't be the next lowest)": [{"r²SCAN+rVV10_energy_above_this_one_eV_a_cell": 0.4, "added_atoms": "4 F bonded to 1 Ge; 4 H bonded to 1 Ge. Broken bonds of the surface's own: 4."}, {"r²SCAN+rVV10_energy_above_this_one_eV_a_cell": 0.47, "added_atoms": "4 F bonded to 2 Ge; 4 H bonded to 1 Ge. Broken bonds of the surface's own: 4."}]}, "structure": {"about": "Relaxed in r²SCAN+rVV10, in Cartesian Å, and without its 56 deepest atoms.", "cell": [[11.313, 0.0, 0.0], [0.0, 11.313, 0.0], [0.0, 0.0, 30.0]], "added": ["F 0.02 2.58 13.99", "H 10.23 3.78 13.93", "F 9.62 4.48 13.79", "F 10.84 0.47 12.79", "H 10.29 6.79 12.07", "H 7.32 3.86 12.02", "H 4.00 1.74 11.99", "F 1.25 10.01 11.84"], "others": ["H 11.14 1.76 13.55", "H 3.04 8.27 12.74", "H 8.32 8.64 12.72", "H 5.81 11.17 12.70", "H 5.52 5.80 12.69", "H 2.28 3.43 12.58", "H 0.70 5.04 12.53", "H 9.03 2.12 12.51", "Ge 11.24 5.77 11.43", "Ge 3.00 2.76 11.42", "Ge 8.35 2.91 11.40", "Ge 7.91 9.00 11.29", "Ge 3.36 7.94 11.28", "Ge 6.17 10.80 11.26", "Ge 5.13 6.18 11.25", "Ge 0.12 11.19 11.19", "Ge 9.89 4.26 10.07", "Ge 1.46 7.02 10.02", "Ge 4.32 9.80 10.01", "Ge 1.49 1.50 9.99", "Ge 4.23 4.29 9.99", "Ge 6.99 7.15 9.99", "Ge 7.10 1.37 9.99", "Ge 9.78 9.87 9.97"]}, "run_times": ["r²SCAN+rVV10 relaxation of the starting surface in our DFT code, with other functionals' single points (80 atoms): 1,788 s on 16 vCPUs (Intel Xeon).", "r²SCAN+rVV10 relaxations of a gas in our DFT code, with other functionals' single points, 2 runs (2 atoms): 582 to 1,851 s each on 8 vCPUs (AMD EPYC).", "relaxations with the treatment undone, on the learned potential PET-MAD-S (1.6): 20 s on 16 vCPUs (AMD EPYC 9755).", "r²SCAN+rVV10 relaxations of the surfaces that products leave behind, in our DFT code, with other functionals' single points, 2 runs (78 to 85 atoms): 927 to 8,204 s each on 16 vCPUs (AMD EPYC 9755, Intel Xeon).", "HSE06 single points in our DFT code, from r²SCAN+rVV10's states, 2 runs (80 to 88 atoms): 74 to 100 s each on one H100.", "a look for atoms to remove, on the learned potential PET-MAD-S (1.6), 2 runs: 40 to 67 s each on 16 vCPUs (AMD EPYC 9755, Intel Xeon).", "basin hopping on the learned potentials PET-MAD-XS and PET-MAD-S (1.6), 4 runs (88 atoms): 1,109 to 1,908 s each on 16 vCPUs (AMD EPYC).", "random changes to structures, with no calculation, 2 runs: 6 s each on 4 vCPUs (AMD EPYC).", "relaxations with a learned potential, and not DFT, 8 runs (88 atoms): 1 to 22 s each on one shared H100.", "r²SCAN+rVV10 relaxations of a coverage's candidates in our DFT code, with other functionals' single points, 3 runs (88 atoms): 1,766 to 6,310 s each on 16 vCPUs (AMD EPYC 9755, Intel Xeon, Intel Xeon 6975P-C)."]}